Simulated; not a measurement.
{"formula": "Sc2O3", "space_group": "Pnma", "property": "refractive index and optical absorption", "method": {"name": "r²SCAN by independent particles, moved to HSE06's gap, without excitons, local fields, phonons or spin–orbit coupling", "program": "dft", "known_error": "In our tests on 54 crystals with direct gaps over 1.2 eV, it missed the refractive index measured below the gap by 3% on average, while Abbe numbers were about a quarter too high, and absorption near the edge was often only half the measured."}, "notes": ["The onsets share the error of HSE06's gap. In our tests on 150 semiconductors to which it gave 1 to 4 eV, HSE06 missed the measured gap by 0.3 eV on average, and was up to about 1 eV too narrow in ionic ones.", "The remaining notes are on the crystal's structure and ground state.", "The gap in r²SCAN is typically 20 to 30% too narrow, by our tests."], "caution": "The crystal's structure or ground state is in some doubt; see the notes after the results.", "values": {"refractive_index_at_long_wavelengths": 2.16, "electronic_permittivity": 4.68, "refractive_index_at_589_nm": 2.21, "refractive_index_at_589_nm_by_polarisation": {"along a": 2.18, "along b": 2.26, "along c": 2.2}, "birefringence_at_long_wavelengths": 0.072, "birefringence_at_589_nm": 0.076, "abbe_number": 33, "onset_of_direct_absorption_at_1_per_μm_eV": 4.68, "onset_above_band_gap_eV": 0.71, "onset_of_direct_absorption_at_10_per_μm_eV": 5.24, "direct_absorption_at_589_nm_per_μm": 0, "efficiency_of_an_ideal_solar_cell_0.5_μm_thick_by_direct_absorption_percent": 0.0}, "measured": ["Measured on Sc2O3 (Ia-3): electronic permittivity 4 (from n squared).", "Measured on Sc2O3 (Ia-3): electronic permittivity 3.96 (square of refractive index).", "Measured on Sc2O3 (Ia-3): refractive index 1.9943 (single crystal, at 589.3 nm, small-prism refractometry).", "Measured on Sc2O3 (cubic, Ia-3): refractive index 1.964.", "Measured on Sc2O3 (phase not stated): refractive index 1.994 (at 589 nm, only one index listed).", "Measured on Sc2O3 (Ia-3): refractive index 1.88 (at 550 nm).", "Measured on Sc2O3 (Ia-3): refractive index 1.96 (polycrystal, at 1060 nm).", "Measured on Sc2O3 (Ia-3): refractive index 1.994 (at 589 nm)."], "structure": {"cell": {"a": 5.614, "b": 3.049, "c": 12.066}, "sites": [["Sc", "4c", 0.178, 0.25, 0.1985], ["Sc", "4c", 0.2605, 0.25, 0.951], ["O", "4c", 0.0259, 0.25, 0.3948], ["O", "4c", 0.1354, 0.25, 0.7797], ["O", "4c", 0.3648, 0.25, 0.5647]], "relaxed_in": "r²SCAN", "starting_structure": "a calculated one from the Materials Cloud three-dimensional crystals database, as copied in the data set Massive Atomic Diversity"}, "ground_state": {"method": "r²SCAN", "program": "dft", "energy_above_hull_meV_per_atom": 151, "magnetic_order": "none"}, "notes_on_the_results": {"notes": ["Every transition is moved up by 1.08 eV, which makes the least direct gap 3.97 eV, as in HSE06. That is also its band gap.", "The transition across r²SCAN's least direct gap, at Γ, is forbidden or nearly so: its Kane energy 2|p|²/m is under 0.01 eV. The first transition at that point whose mean Kane energy is 1 eV or more lies 1.87 eV higher.", "Direct absorption that is under 1 per μm, but can still matter in a thick piece, begins at the least direct gap of 3.97 eV.", "Some polarisation reaches 1 per μm at 4.39 eV, and at 4.90 eV all of them do, a spread of 0.51 eV. By axis, it is first reached at 4.73 eV along a, 4.90 eV along b and 4.39 eV along c.", "Up to 11 eV, the mean ε₂, smoothed, has a peak of 9.3 at 8.8 eV.", "The remaining notes are on the crystal's structure and ground state.", "The crystal lies 151 meV per atom above another structure of this formula, a measured one (COD 4501808) in space group Ia-3."]}, "run_times": {"this_property": ["HSE06 single point with band energies (20 atoms, 40 k-points, bands at 1 k-point): 75 s on 16 vCPUs (Intel Xeon).", "r²SCAN single point with independent-particle optics, 2 runs (20 atoms, 80 k-points): 15 s (1 k-point for the optics, 69 empty bands) and 4.6 min (90 empty bands) on 4 vCPUs (AMD EPYC).", "Together these used 39 vCPU-minutes."]}}